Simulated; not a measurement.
{"formula": "Li2MnSnS4", "space_group": "Pna2_1", "property": "band gap and magnetic moments under pressure", "method": {"name": "r²SCAN, from cells of slightly less and more volume with the shape and atoms relaxed, at 0 K", "program": "dft", "known_error": "In our tests of r²SCAN on nine mostly stiff crystals without moments, the gap's dE/d ln V was on average 1.0 eV from the measured one and its dE/dP 7 meV per GPa, though a soft crystal's error per GPa can be many times that, and those tests say nothing of a magnet's slopes."}, "notes": ["The slopes leave out spin–orbit coupling, which can change them.", "The remaining notes are on the crystal's structure and ground state.", "r²SCAN can choose the wrong magnetic order, or give one to a crystal that really has none."], "caution": "Some of these results are doubtful; see the notes after them.", "structure": {"cell": {"a": 13.689, "b": 8.01, "c": 6.45}, "sites": [["Li", "4a", 0.0803, 0.2467, 0], ["Li", "4a", 0.1648, 0.9977, 0.4978], ["Mn", "4a", 0.1657, 0.4935, 0.4969], ["Sn", "4a", 0.0852, 0.7441, 0.9961], ["S", "4a", 0.0804, 0.2478, 0.6189], ["S", "4a", 0.0887, 0.7439, 0.6226], ["S", "4a", 0.1669, 0.4983, 0.1215], ["S", "4a", 0.1668, 0.9916, 0.1184]], "relaxed_in": "r²SCAN", "starting_structure": "a calculated one from the Materials Project"}, "values": {"gap_slope_with_pressure_meV_per_GPa": -33.4, "gap_slope_with_log_volume_eV": 1.31, "least_direct_gap_slope_with_log_volume_eV": 0.87, "log_moment_slope_with_log_volume": 0.03, "hydrostatic_bulk_modulus_GPa": 39.3}, "ground_state": {"method": "r²SCAN", "program": "dft", "energy_above_hull_meV_per_atom": 0, "band_gap_eV": 2.24, "band_gap_with_spin_orbit_eV": 2.24, "magnetic_order": "antiferromagnetic"}, "notes_on_the_results": {"notes": ["With 2% less and more volume (steps of 0.02 in ln V), and the shape and atoms relaxed, in the same magnetic order, the pressure changes by +0.82 and −0.75 GPa, which is a bulk modulus of 39.3 GPa. Each 1% of volume changes a by 0.29%, b by 0.41% and c by 0.30%.", "The r²SCAN gap changes by −27 meV when squeezed and by +25 meV when stretched, so dE/d ln V is 1.31 eV and dE/dP is −33.4 meV per GPa.", "The least direct gap changes by −20 meV when squeezed and by +15 meV when stretched, so its dE/d ln V is 0.87 eV and its dE/dP is −22.1 meV per GPa.", "The integral of the spin density's size, which is 0.62 μB per atom, changes by −0.06% when squeezed and by +0.05% when stretched, so d ln m/d ln V is 0.03.", "A slope of under 1 eV in the volume is within the method's error, so even its sign is unsure.", "The remaining notes are on the crystal's structure and ground state.", "Without a U, the gap in r²SCAN of a compound with moments on an open d shell can be several times too narrow."]}, "run_times": {"this_property": ["r²SCAN relaxation in a fixed cell, 6 runs (32 atoms, 60 k-points, spin-polarised): from 78 s (3 steps) to 2.9 min (5 steps) on 16 vCPUs (Intel Xeon), summing to 12 min.", "r²SCAN single point with band energies, 3 runs (32 atoms, 60 k-points, bands at 40 k-points, spin-polarised): 64 s to 2.3 min each on 16 vCPUs (Intel Xeon), summing to 4.9 min.", "Together these used 4.6 vCPU-hours."]}}